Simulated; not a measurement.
{"material": "amorphous GeO₂", "defect": "Al in place of Ge", "method": "These results are calculated by density functional theory, in the hybrid HSE06 unless a key names another functional. The film is modelled by 6 periodic cells, with no surface, which were chosen from 11 for a low energy and a wide gap. First the learned potential PET-MAD-S 1.6 quenched them from the melt at about 60 K/ps, with springs to keep hot anions from pairing. r²SCAN then aged each by keeping whichever of over 100 local disturbances lowered it, and r²SCAN+rVV10 relaxed it to zero stress. Plain r²SCAN then relaxed its atoms once more. Each site is a random Ge atom of a cell. The film only relaxes about the defect, and isn't melted or annealed with it, so an impurity that was there during growth may be bonded otherwise. Our plane-wave PAW DFT code relaxed each charge at fixed volume and spin, first in r²SCAN (500 eV) from distorted starts and from the neighbouring charges' structures, and then in HSE06 (450 eV) from the best of those, at the k-point (¼, ¼, ¼), with Γ too for the band edges. Spin–orbit coupling and zero-point motion are left out. Charged cells have Kumagai and Oba's correction, and vertical levels that of Gake et al., both in our own code, with the film's dielectric constants from perturbation theory in r²SCAN, at Γ in one to three of its cells.", "known_error": "In our tests, mostly on vacancies, H and main-group guests in oxides and nitrides, a site's thermodynamic level in HSE06 moved by 0.05 eV in VASP at the same structures (root mean square), by 0.2 in a cell four times as large, and by 0.2 with 60% more starts, which moved a mean of six sites by 0.1. Most hardly moved, and a few by 1 eV or more. Those starts moved HSE06's vertical levels by 0.4 eV, and formation energies in both HSE06 and r²SCAN by 0.2, apart from two sites in Si₃N₄. Where we compared them, HSE06's gaps of such cells lay from about 1.5 eV under measured ones (SiO₂ and AlN) to about 1 over (Nb₂O₅), so whether a level near an edge is in a real film's gap isn't settled.", "check_against_measurements": "In HSE06, eleven vertical levels in amorphous oxides were 0.9 eV from measured absorption, photoemission and detrapping energies (root mean square), which misses our bar of 0.6, though an absorption also has the attraction that these leave out. The error in a change was 1.2 eV, against 2.1 for predicting none. HSE06's thermodynamic levels in two silicate glasses failed against redox potentials in melts: under 80% of pairs were in order, and changes were worse than predicting none. A melt compensates each charge and these cells don't, and the errors follow the defect's charge, by about 1 eV for each unit.", "definitions": "A level is the Fermi level at which two relaxed charges are equal in energy, whatever barrier lies between them. A vertical level keeps the atoms of its first charge, and has no attraction between electron and hole. Each method's edges are its own highest filled and lowest empty levels of the same cell with nothing added. They can be tail states, and they and the film's own traps can lie on the miscoordinated atoms that a fast quench leaves. U is the level at which a charge gains an electron less that at which it loses one. It is given only at sites where every carrier is on or beside the defect, and the spin on the Al changes in both steps with no bond between anions made or broken, so its mean needn't be the difference of the mean levels. A carrier counts as spread if under about half of it lies in a sphere of 15 atoms' volume. So small a cell can't hold a shallow, hydrogen-like state. A state with no unpaired electron is spin-restricted. Each method has its own state of each charge, which is the lowest that it found, except that one with a spread carrier has to be 0.7 eV lower to count, and one with a carrier trapped elsewhere 0.5 eV. Charges that weren't tried can be lower, as the film itself can trap further carriers. A bond is any contact within 0.45 Å of the covalent radii's sum that no third atom bridges at over 80°. Formation energies have the Fermi level at the method's own valence edge, and exchange atoms with fcc Al and Ge. They leave out what the glass itself gained, where undoing the defect shows a gain. If the Al held all the change, its formal valence would be the charge plus 4. An atom's spin or share is that in its Voronoi cell.", "charges_tried": ["0", "−1"], "site": "3 of 6", "place_angstrom": [8.98, 5.79, 0.71], "bonds_of_the_Ge_that_was_there_in_r2scan": "O at 1.75, O at 1.76, O at 1.77, O at 1.77 Å", "the_host_cells_atoms_by_number_of_bonds_in_r2scan": {"Ge": {"4": 36}, "O": {"2": 72}}, "structure_before_relaxing_made_from_the_r2scan_host": {"lattice_angstrom": [[11.871, 0.337, -0.143], [0.337, 11.503, -0.163], [-0.143, -0.163, 11.832]], "positions_angstrom": {"Ge1": [6.49, 5.72, 2.57], "Ge2": [10.63, 5.95, 10.09], "Ge3": [8.64, 4.11, 6.23], "Ge4": [8.66, 0.97, 2.35], "Ge5": [1.53, 6.76, 9.7], "Ge6": [4.38, 7.47, 6.93], "Ge7": [0.75, 2.35, 8.6], "Ge8": [7.07, 1.89, 9.2], "Ge9": [2.0, 2.02, 1.75], "Ge10": [11.28, 3.76, 1.53], "Ge11": [10.43, 9.79, 6.23], "Ge12": [10.94, 9.11, 3.03], "Ge13": [4.74, 0.14, 9.96], "Ge14": [5.95, 2.52, 6.36], "Ge15": [2.96, 2.74, 10.77], "Ge16": [10.2, 1.43, 7.1], "Ge17": [7.87, 9.61, 2.32], "Ge18": [10.35, 2.69, 4.35], "Ge19": [2.46, -0.08, 8.07], "Ge20": [9.36, 3.16, 10.89], "Ge21": [9.09, 7.11, 7.65], "Ge22": [11.99, 11.28, 1.02], "Ge23": [6.32, 7.17, 9.45], "Ge24": [1.17, 9.81, 10.39], "Ge25": [5.7, 9.36, 11.66], "Ge26": [5.48, 4.32, 10.56], "Ge27": [6.53, 2.87, 1.51], "Ge28": [1.08, 4.96, 7.02], "Ge29": [4.41, 2.28, 3.77], "Ge30": [5.75, 7.99, 4.33], "Ge31": [1.73, 9.08, 6.42], "Ge32": [0.99, 6.77, 4.46], "Ge33": [3.48, 6.62, 2.73], "Ge34": [3.84, 4.47, 5.81], "Ge35": [3.2, 8.12, 0.17], "O36": [11.49, 7.48, 3.33], "O37": [11.06, 1.67, 5.58], "O38": [2.1, 1.61, 7.77], "O39": [6.76, 9.13, 3.55], "O40": [5.52, 8.43, 6.01], "O41": [2.46, 7.19, 1.43], "O42": [9.08, 2.77, 7.31], "O43": [4.82, 8.44, 0.72], "O44": [2.28, 10.72, 6.39], "O45": [10.09, 0.27, 1.73], "O46": [4.38, 3.99, 4.21], "O47": [9.88, 4.24, 5.01], "O48": [7.93, 7.46, 8.9], "O49": [0.08, 3.75, 7.76], "O50": [7.67, 6.58, 1.54], "O51": [3.05, 7.05, 10.5], "O52": [8.33, 4.36, -0.11], "O53": [6.54, 6.42, 4.16], "O54": [0.44, 5.8, 10.69], "O55": [4.79, 3.66, 7.03], "O56": [0.74, 8.33, 9.57], "O57": [7.11, 3.57, 5.57], "O58": [8.68, 1.9, 9.9], "O59": [10.59, 2.71, 0.29], "O60": [4.82, 10.84, 11.33], "O61": [4.43, 10.92, 8.32], "O62": [7.86, 1.84, 1.06], "O63": [2.23, 5.81, 3.68], "O64": [4.19, 7.98, 3.56], "O65": [1.06, 0.57, 1.58], "O66": [0.29, 6.03, 5.89], "O67": [5.19, 6.67, 8.23], "O68": [9.32, 8.48, 6.59], "O69": [6.66, 1.46, 7.54], "O70": [6.44, 0.49, 10.02], "O71": [2.78, 1.84, 3.31], "O72": [0.3, 9.51, 2.17], "O73": [10.33, 5.21, 1.71], "O74": [7.35, 9.62, 0.65], "O75": [1.84, 11.0, 9.33], "O76": [2.95, 8.32, 7.47], "O77": [11.46, 2.91, 3.05], "O78": [10.56, 6.72, 8.52], "O79": [6.13, 5.95, 10.69], "O80": [3.72, 4.3, 10.41], "O81": [9.85, 11.31, 6.92], "O82": [3.98, 1.7, 9.82], "O83": [1.92, 5.91, 8.23], "O84": [11.67, 10.81, 11.13], "O85": [1.7, 8.34, 4.85], "O86": [10.59, 10.02, 4.5], "O87": [3.21, 2.17, 0.51], "O88": [3.9, 6.21, 5.83], "O89": [6.46, 3.53, 9.34], "O90": [1.13, 3.53, 1.41], "O91": [9.57, 6.65, 11.31], "O92": [7.99, 11.25, 2.85], "O93": [11.98, 9.39, 6.93], "O94": [5.69, 3.48, 0.15], "O95": [11.3, 1.53, 8.46], "O96": [8.88, 1.99, 3.73], "O97": [5.07, 1.51, 5.2], "O98": [4.82, 5.72, 2.0], "O99": [5.89, 8.75, 10.04], "O100": [9.41, 8.8, 2.23], "O101": [2.19, 4.01, 6.08], "O102": [1.3, 2.78, 10.2], "O103": [5.44, 1.89, 2.43], "O104": [2.25, 9.48, 11.74], "O105": [10.28, 4.25, 9.87], "O106": [7.13, 4.12, 2.59], "O107": [8.41, 5.7, 6.88], "Al108": [8.98, 5.79, 0.71]}}, "gap_in_hse06_ev": 5.15, "gap_in_r2scan_ev": 3.84, "levels": [{"charges": "0/−1", "above_valence_edge_in_hse06_ev": 1.44, "below_conduction_edge_in_hse06_ev": 3.71, "above_valence_edge_in_r2scan_ev": 0.68, "notes_on_hse06": ["Here the spin changes on the atoms beside the Al, and hardly on the Al itself."]}], "vertical_levels": [{"from_charge": "0", "to_charge": "−1", "above_valence_edge_in_hse06_ev": 3.24, "below_conduction_edge_in_hse06_ev": 1.91}, {"from_charge": "−1", "to_charge": "0", "above_valence_edge_in_hse06_ev": 0.39, "below_conduction_edge_in_hse06_ev": 4.76}], "states_in_hse06": [{"charge": "0", "unpaired_electrons": 1, "carriers": "on or beside the defect", "lowest_of_the_charges_tried_at_fermi_levels": "below 1.44 eV", "formation_energy_in_r2scan_ev": -1.24, "bonds_of_the_added_Al": "O at 1.72, O at 1.73, O at 1.78, O at 1.82 Å", "atoms_with_most_spin": [{"atom": "O52", "spin": 0.56, "from_the_added_atom_angstrom": 1.8, "bonds": "Ge at 1.80, Al at 1.82 Å"}, {"atom": "O91", "spin": 0.42, "from_the_added_atom_angstrom": 1.8, "bonds": "Ge at 1.76, Al at 1.78 Å"}], "other_minima": [{"uncorrected_energy_over_this_in_hse06_ev": 0.06, "unpaired_electrons": 1}, {"uncorrected_energy_over_this_in_hse06_ev": 0.47, "unpaired_electrons": 1}], "unpaired_electrons_tried_in_either_method": [1], "starts": {"HSE06": 3, "r²SCAN": 8}, "largest_force_ev_per_angstrom": 0.014, "relaxed_positions_of_atoms_that_moved_over_0.15_angstrom": {"O52": [8.49, 4.55, -0.22], "O62": [7.91, 1.99, 1.12], "O91": [9.44, 6.39, 11.21], "O92": [7.93, 11.26, 2.71], "Al108": [9.02, 5.87, 0.92]}}, {"charge": "−1", "unpaired_electrons": 0, "lowest_of_the_charges_tried_at_fermi_levels": "above 1.44 eV", "formation_energy_in_r2scan_ev": -0.56, "correction_included_in_hse06_ev": 0.36, "bonds_of_the_added_Al": "O at 1.75, O at 1.76, O at 1.78, O at 1.78 Å", "unpaired_electrons_tried_in_either_method": [0], "starts": {"HSE06": 1, "r²SCAN": 7}, "largest_force_ev_per_angstrom": 0.029}]}